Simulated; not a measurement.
{"formula": "KMgF3", "space_group": "Pm-3m", "property": "relaxed structure and ground state", "method": {"name": "PBE0", "program": "dft", "in_general": "The crystal is relaxed with density functional theory in a plane-wave PAW code, using PBE0, a hybrid functional with a quarter of exact exchange, with spin. DFT starts from a learned potential's guess (PET-MAD or PET-OMat) where that lies near the starting structure, and from the starting structure too where the guess goes far. A few collinear magnetic orders are tried wherever a moment survives, and the relaxation keeps the starting symmetry unless such an order lowers it. All this is at 0 K, for perfectly ordered crystals, without zero-point energy, spin–orbit coupling, a Hubbard U or long-range dispersion forces. Here r²SCAN relaxes each crystal first and searches its magnetic orders. PBE0 then relaxes it again on a coarser k-mesh, and its energy is corrected to the usual mesh by the change that r²SCAN shows between the two. In HSE06, where we tested it, that leaves an error of about 2 meV per atom in an insulator, and up to 20 in a metal. Where both functionals give a crystal no moments and a gap of over 0.15 eV, and r²SCAN shows that the coarser mesh displaces its structure, that is corrected in the same way."}, "values": {"volume_Å3_per_atom": 12.84, "density_g_per_cm3": 3.12, "formation_energy_eV_per_atom": -3.428, "band_gap_eV": 10.23, "least_direct_gap_eV": 10.53, "magnetic_order": "none"}, "structure": {"cell": {"a": 4.004}, "sites": [["K", "1a", 0, 0, 0], ["Mg", "1b", 0.5, 0.5, 0.5], ["F", "3c", 0, 0.5, 0.5]], "relaxed_in": "PBE0", "starting_structure": "a measured one from the Crystallography Open Database", "before_relaxation": {"space_group": "Pm-3m", "cell": {"a": 3.99}, "sites": [["K", "1a", 0, 0, 0], ["Mg", "1b", 0.5, 0.5, 0.5], ["F", "3c", 0, 0.5, 0.5]]}}, "measured": ["Measured at an unlisted temperature: a = 3.990 Å (Chakhmouradian et al., Physics and Chemistry of Minerals, 2001; COD 9006966). The relaxed volume is 1.1% larger."], "notes_on_the_results": {"notes": ["Relaxed KMgF₃: space group Pm-3m, 5 atoms in the primitive cell, 12.84 Å³ per atom, 3.12 g/cm³", "Neighbours: K has 12 F at 2.83 Å [KF₁₂ cuboctahedron]. Mg has 6 F at 2.00 Å [MgF₆ octahedron]. F has 2 Mg at 2.00 Å (180° apart) and 4 K at 2.83 Å. The shortest K–Mg distance is 3.47 Å.", "Formation energy: −3.428 eV per atom, from bcc K (space group Im-3m), hcp Mg (space group P6_3/mmc) and F₂ molecules.", "Magnetism: no moments.", "r²SCAN had relaxed the crystal to 12.62 Å³ per atom.", "Band gap (PBE0): 10.23 eV, indirect, from R to Γ. The least direct gap is 10.53 eV, at Γ. On this structure r²SCAN's gap is 8.16 eV, and its least direct gap is 8.48 eV."]}, "run_times": {"this_calculation": ["r²SCAN single point, 4 runs (5 atoms): from 1 s (9×9×9 k-mesh) to 3 s (128 k-points, spin-polarised) on 4 vCPUs, summing to 7 s.", "r²SCAN relaxation (5 atoms, 128 k-points, 4 steps): 3 s on 4 vCPUs (Intel Xeon).", "PBE0 relaxation (5 atoms, 54 k-points, 4 steps): 6 s on 16 vCPUs (AMD EPYC).", "r²SCAN single point with band energies, 2 runs (5 atoms, 128 k-points): 1 s (bands at 45 k-points) and 1 s (bands at 4 k-points) on 4 vCPUs (AMD EPYC).", "PBE0 single point with band energies (5 atoms, 5×5×5 k-mesh, bands at 1 k-point): 3 s on 16 vCPUs (AMD EPYC).", "Together these used 3.2 vCPU-minutes."]}}